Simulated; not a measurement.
{"formula": "Rb3Ag2ZnF9", "space_group": "P-3m1", "property": "magnetic ground state among collinear orders", "method": {"name": "r²SCAN", "program": "dft", "known_error": "On insulators without a U in our tests, it told rightly whether a magnet has a net moment or is an antiferromagnet in 124 of 135, missed measured ordered moments by 0.4 μB on average, and gave an order to 9 of 22 that really have none. Its competing phases and elements may have used any of our builds. Put on one zero, their energies agreed within 0.13 meV per atom in nine of ten, but about one magnetic run in fifty ended in another state."}, "notes": ["The moments are spins alone, and a site's is that within a sphere whose radius is about 0.4 of its atom's shortest bond.", "A label such as F1 counts that element's sites, in the structure's order."], "caution": "Some of these results are doubtful; see the notes after them.", "structure": {"cell": {"a": 6.039, "c": 7.406}, "sites": [["Rb", "1a", 0, 0, 0], ["Rb", "2d", "1/3", "2/3", 0.3354], ["Ag", "2d", "1/3", "2/3", 0.8253], ["Zn", "1b", 0, 0, 0.5], ["F", "3e", 0.5, 0, 0], ["F", "6i", 0.1575, 0.8425, 0.6568]], "relaxed_in": "r²SCAN", "starting_structure": "a calculated one from the Alexandria database"}, "values": {"magnetic_order": "antiferromagnetic", "kind_of_order_is_decided_in_this_method": true, "net_moment_μB_per_formula_unit": 0.0, "site_moments_μB": {"Ag": [0.41, -0.41], "F1": [0.14, -0.14, 0.0], "F2": [0.04, -0.04]}, "list_of_orders": [{"order": "the ground state's order (spins opposed in 1/3 of the Ag–Ag pairs at 4.34 Å and 1/3 at 5.94 Å)", "energy_meV_per_magnetic_atom": -21}, {"order": "spins opposed in 1/3 of the Ag–Ag pairs at 4.34 Å and 2/3 at 5.94 Å", "energy_meV_per_magnetic_atom": -19.2}, {"order": "spins opposed in none of the Ag–Ag pairs at 4.34 Å and all at 5.94 Å (0.3 μB on Ag)", "energy_meV_per_magnetic_atom": -2.3}, {"order": "spins opposed in 2/3 of the Ag–Ag pairs at 4.34 Å and 2/3 at 5.94 Å (0.2 μB on Ag)", "energy_meV_per_magnetic_atom": -2.1}, {"order": "parallel spins (0.1 μB on Ag)", "energy_meV_per_magnetic_atom": 0}]}, "ground_state": {"method": "r²SCAN", "program": "dft", "energy_above_hull_meV_per_atom": 9}, "notes_on_the_results": {"notes": ["By their coarse meshes of k-points, the list's energies can be several meV off.", "Spins are opposed in 1/3 of the Ag–Ag pairs at 4.34 Å and in 1/3 at 5.95 Å. The spins form (100) layers 1.7 to 3.5 Å apart, two up and two down. The pairs that F bridges at over 140° are Ag–F–Ag at 4.34 Å (180°), 1/3 opposed.", "This is the lowest state found from nine collinear starts. The list's distances and energies, per Ag, are from rougher runs with fewer k-points, on the structure relaxed from parallel spins. With the two compared states relaxed and with the full k-points, this state lies 24 meV per Ag below parallel spins. The list leaves out further states, from 0.0 up.", "In its magnetic order, a distortion strains the crystal by up to 0.9% and shifts atoms by up to 0.03 Å, which is averaged out in the structure that is given. Before that averaging, Ag has 6 F (1 at 2.15, 3 at 2.18 and 2 at 2.25 Å).", "Without a U, the gap in r²SCAN of a compound with moments on an open d shell can be several times too narrow."]}}